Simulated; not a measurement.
{"formula": "Ba2Cu3ScO6", "space_group": "P4/mmm", "property": "refractive index and optical absorption", "method": {"name": "r²SCAN by independent particles, moved to HSE06's gap, without excitons, local fields, phonons or spin–orbit coupling", "program": "dft", "known_error": "We have no test on magnets, and in our tests on 54 other crystals with direct gaps over 1.2 eV, it missed the refractive index measured below the gap by 3% on average."}, "notes": ["The onsets share the error of HSE06's gap. In our tests on nine magnetic oxides of copper, HSE06's gap was always wider than the measured one, by 1.4 eV on average.", "The remaining notes are on the crystal's structure and ground state.", "r²SCAN binds monovalent Cu in oxides too weakly against divalent Cu and the metal, by about 0.1 eV for each Cu atom in our test against measurement. So it makes Cu₂O unstable against CuO and Cu, though the real one is stable.", "r²SCAN can choose the wrong magnetic order, or give one to a crystal that really has none."], "caution": "Some of these results are doubtful; see the notes after them.", "values": {"refractive_index_at_long_wavelengths": 2.21, "electronic_permittivity": 4.87, "refractive_index_at_589_nm": 2.33, "refractive_index_at_589_nm_by_polarisation": {"across c": 2.47, "along c": 2.02}, "birefringence_at_long_wavelengths": 0.342, "birefringence_at_589_nm": 0.449, "abbe_number": null, "onset_of_direct_absorption_at_1_per_μm_eV": 3.45, "onset_above_band_gap_eV": 0.94, "onset_of_direct_absorption_at_10_per_μm_eV": 3.74, "direct_absorption_at_589_nm_per_μm": 0, "efficiency_of_an_ideal_solar_cell_0.5_μm_thick_by_direct_absorption_percent": 1.4}, "structure": {"cell": {"a": 3.785, "c": 11.888}, "sites": [["Ba", "2g", 0, 0, 0.1979], ["Cu", "1c", 0.5, 0.5, 0], ["Cu", "2h", 0.5, 0.5, 0.3758], ["Sc", "1b", 0, 0, 0.5], ["O", "2h", 0.5, 0.5, 0.1513], ["O", "4i", 0, 0.5, 0.3886]], "relaxed_in": "r²SCAN", "starting_structure": "a calculated one from the Alexandria database"}, "ground_state": {"method": "r²SCAN", "program": "dft", "energy_above_hull_meV_per_atom": 58, "magnetic_order": "antiferromagnetic"}, "notes_on_the_results": {"notes": ["Every transition is moved up by 2.42 eV, which makes the least direct gap 3.23 eV, as in HSE06. The band gap in HSE06 is 2.50 eV, and without phonons nothing is absorbed between the two.", "The transition across r²SCAN's least direct gap is forbidden or nearly so: its Kane energy 2|p|²/m is under 0.01 eV. The first transition at that point whose mean Kane energy is 1 eV or more lies 2.30 eV higher.", "Some polarisation reaches 1 per μm at 3.41 eV, and at 3.65 eV all of them do, a spread of 0.23 eV. By axis, it is first reached at 3.41 eV across c and 3.65 eV along c.", "Up to 10 eV, the mean ε₂, smoothed by 0.1 eV, has peaks of 12 at 3.9 eV and 3.6 at 5.8 eV.", "The mean index rises by 0.1110 from 656 to 486 nm, for an Abbe number of 12.0, which doesn't count, since with phonons the crystal would absorb some of that light across its indirect gap.", "Sunlight (AM1.5G) offers 6.1 mA/cm² above the band gap of 2.50 eV, of which a film 500 nm thick on a mirror, with no reflection at its front, absorbs 0.7 by direct transitions. With only the radiative loss of a perfect absorber with that gap, a film's efficiency would be 1.4%. With so indirect a gap a real film also absorbs with a phonon's help, as silicon does, and could be far more efficient. That is as uncertain as the absorption near the edge.", "The shift exceeds the gap that it corrects, so the strength of the absorption near the edge is uncertain. Where that absorption is strong, the index is uncertain too, even at long wavelengths. In a magnet one shift for all transitions is crude, and those within an ion's own shell, which colour many such crystals, are missing.", "The remaining notes are on the crystal's structure and ground state.", "Without a U, the gap in r²SCAN of a compound with moments on an open d shell can be several times too narrow."]}, "run_times": {"this_property": ["HSE06 single point (24 atoms, 32 k-points, spin-polarised): 2.5 min on 16 vCPUs (Intel Xeon).", "r²SCAN single point with independent-particle optics (24 atoms, 128 k-points, 227 bands, k·p interpolation between the k-points, spin-polarised): 69 s on 16 vCPUs (AMD EPYC).", "r²SCAN single point with independent-particle optics (24 atoms, 128 k-points, 1 k-point for the optics, 61 empty bands, spin-polarised): 31 s on 16 vCPUs (AMD EPYC).", "Together these used 66 vCPU-minutes."]}}